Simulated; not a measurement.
{"series": "Al on the Ga site of amorphous InGa₃Zn₂O₈ in a stack of amorphous Al₂O₃ on amorphous InGa₃Zn₂O₈, by its depth at interface 1, amorphous InGa₃Zn₂O₈ under amorphous Al₂O₃", "what_changes": "its depth, and with it the local bonds and strain, and the potential of any built-in field, which in a glass is an accident of this small cell", "about": "These values are gathered from the members' own records, and the series may have further members that aren't given here. A pair of members is compared in the methods that have both. The methods disagree on it if two put it in opposite orders, each by more than any stated margin, and it's otherwise too close to tell if one is within that margin. Signs are counted likewise. A percentage is null where the mean size is within the margin. Agreement between methods doesn't show that they're right.", "quantities": [{"quantity": "the formation energy of charge 0, in eV, with atoms exchanged with their elements", "methods_and_checks": ["Plane-wave PAW DFT, with waves that fade out about a cutoff of 510 eV and end at 561, the one k-point (¼, ¼, ¼) and 0.01 eV of Gaussian smearing. The meta-GGA r²SCAN and the screened hybrid HSE06 each relaxed all the atoms, at a fixed lattice. Each cell is a periodic stack of 200 to 350 atoms or so, and a charge's images are corrected for in a model of layered dielectrics. Each charge has the lowest form that a search found near that site with the charge kept at the defect. Where a level lies outside the stack's gap, one of its charges is only metastable, and may lie several eV over a form that gives its carrier to the bands. A layer's band edges are calculated apart, in the same functional on a k-mesh, and lined up by the potential at its inner atoms. They are the bulk material's, and lack a thin layer's confinement, though a monolayer's are those of the lone sheet. A crystal's have r²SCAN's shift from spin–orbit coupling, which nothing else has, and a glass's lie in the tails of its bands. Against 10 measured levels of dangling bonds at Si and SiC under SiO₂, HSE06 was 0.58 eV off on average (28% of the gap). That failed our check, as it did no better between like cases than predicting no change. On Si its +1/0 levels were on average 0.31 eV too low (28%), and its 0/−1 levels 0.13 eV too high (12%). On SiC those of a C adatom over a second-layer C, which may not be the measured centre, were 2.01 eV too high (62%). Against 46 measured levels of main-group defects in bulk crystals, placed in the middle of such stacks' channels, HSE06 gave a value for 43, and was 0.13 eV off on average (7% of the gap). That missed our marks, but beat predicting no change between like cases. Against 24 measured levels of transition metals placed likewise, HSE06 was 0.18 eV off on average (13% of the gap). That passed our check. Against 9 measured levels in insulators, which are less surely assigned, HSE06 gave a value for 7, and was 0.54 eV off on average (8% of the insulator's calculated gap), mostly too low. That missed our marks, but beat predicting no change between like cases. Against 36 measured valence offsets at insulators, HSE06 was 0.73 eV off on average (36% of their size), mostly too low. That missed our marks, but beat predicting no change between like cases. HSE06's isotropic hyperfine couplings were a median of 22% from 9 measured ones. That missed our marks, but beat predicting no change between like cases."], "members": [{"member": "2.1 Å into the amorphous InGa₃Zn₂O₈ from interface 1, amorphous InGa₃Zn₂O₈ under amorphous Al₂O₃ (at Ga3, which was bonded to four O)", "HSE06": -2.69, "HISS": -2.87, "r²SCAN": -2.76}, {"member": "1.1 Å into the amorphous InGa₃Zn₂O₈ from interface 1, amorphous InGa₃Zn₂O₈ under amorphous Al₂O₃ (at Ga7, which was bonded to four O)", "note": "In HSE06's charge 0 the stack has rebonded well beyond the defect, and an atom over 5 Å away has moved by over 1 Å. Its energy and levels include that rearrangement. A cell of twice the area moves HSE06's energy of charge 0 by +0.21 eV, so the values aren't converged to better than that.", "HSE06": -2.84, "HISS": -2.95, "r²SCAN": -2.91}, {"member": "0.3 Å into the amorphous InGa₃Zn₂O₈ from interface 1, amorphous InGa₃Zn₂O₈ under amorphous Al₂O₃ (at Ga14, which was bonded to four O)", "HSE06": -2.69, "HISS": -2.87, "r²SCAN": -2.77}], "agreement": {"margin": 0.05, "all methods": {"on_each_member's_sign": {"agree": 3, "disagree": 0}, "on_each_pair's_order": {"agree": 2, "disagree": 0, "too_close_to_tell": 1}}, "HISS against HSE06": {"on_each_member's_sign": {"agree": 3, "disagree": 0}, "on_each_pair's_order": {"agree": 2, "disagree": 0, "too_close_to_tell": 1}, "mean_difference": -0.157, "mean_absolute_difference_as_percent_of_the_mean_size": 5.7, "mean_absolute_difference_in_changes_between_members_as_percent_of_their_mean_size": 46.7}, "r²SCAN against HSE06": {"on_each_member's_sign": {"agree": 3, "disagree": 0}, "on_each_pair's_order": {"agree": 2, "disagree": 0, "too_close_to_tell": 1}, "mean_difference": -0.0733, "mean_absolute_difference_as_percent_of_the_mean_size": 2.7, "mean_absolute_difference_in_changes_between_members_as_percent_of_their_mean_size": 6.7}}}]}